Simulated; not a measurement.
{"formula": "Mg(NH3)2Br2", "space_group": "Pnma", "property": "effective masses", "method": {"name": "r²SCAN+rVV10 without spin–orbit coupling or phonons, as the bare bands' conductivity masses, averaged over each edge's carriers at 300 K", "program": "The DFT code and BoltzTraP2 26.3.1", "known_error": "In our tests against HSE06 with spin–orbit coupling, r²SCAN's mean masses were 8% off for the electrons of 12 semiconductors and 13% off for the holes of nine, which were mostly too light."}, "notes": ["A carrier's mass is the harmonic mean over directions.", "The distance to the next band is the least at one k-point, among the states within 0.1 eV of the edge.", "The remaining notes are on the crystal's structure and ground state.", "The gap in r²SCAN+rVV10 is typically 20 to 30% too narrow, by our tests."], "structure": {"cell": {"a": 5.897, "b": 7.892, "c": 11.794}, "sites": [["Mg", "4c", 0.0018, 0.25, 0.0002], ["N", "4c", 0.2383, 0.25, 0.6236], ["N", "4c", 0.255, 0.25, 0.1291], ["H", "4c", 0.295, 0.25, 0.7051], ["H", "4c", 0.4172, 0.25, 0.0994], ["H", "8d", 0.1333, 0.1477, 0.6168], ["H", "8d", 0.2438, 0.1479, 0.1818], ["Br", "8d", 0.2227, 0.0017, 0.8857]], "relaxed_in": "r²SCAN+rVV10", "starting_structure": "a calculated one from the Materials Project"}, "values": {"electron_mass_mₑ": 0.36, "electron_masses_by_direction_mₑ": {"along c": 0.36, "along a": 0.36, "along b": 0.36}, "electron_density_of_states_mass_mₑ": 0.35, "effective_density_of_conduction_states_at_300_K_per_cm3": 5.3e+18, "conduction_bottom_at": "Γ", "distance_to_the_next_conduction_band_eV": 1.25, "hole_mass_mₑ": 1.7, "hole_masses_by_direction_mₑ": {"along c": 1.1, "along a": 2.0, "along b": 2.8}, "hole_density_of_states_mass_mₑ": 1.6, "effective_density_of_valence_states_at_300_K_per_cm3": 5.1e+19, "valence_top_at": "Γ", "distance_to_the_next_valence_band_eV": 0.07}, "ground_state": {"method": "r²SCAN+rVV10", "program": "dft", "energy_above_hull_meV_per_atom": 0, "magnetic_order": "none"}, "run_times": {"this_property": ["r²SCAN+rVV10 single point with band energies, 6 runs (44 atoms, 16 k-points): from 10 s (bands at 37 k-points) to 55 s (bands at 134 k-points) on 16 vCPUs, summing to 2.6 min.", "BoltzTraP2, band interpolation and Boltzmann transport (44 atoms, 11 bands, 381 irreducible k-points): 14 s on 4 vCPUs (AMD EPYC).", "Together these used 43 vCPU-minutes."]}}